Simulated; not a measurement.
{"formula": "AgAlF5", "space_group": "Immm", "property": "magnetic ordering temperature, exchange couplings and magnons", "method": {"name": "r²SCAN fit to collinear orders' energies, with a classical Monte Carlo", "program": "The DFT code and UppASD 6.0.2", "known_error": "Our tests had too few crystals with such spins to give its error."}, "notes": ["These values belong to the calculated collinear order, which may well not be the real one, and another order would have others.", "The couplings are from the energies of collinear orders, with the relaxed crystal held. 18 runs were made, in cells of up to 28 atoms. The k-meshes have 50 to 128 points.", "The model leaves out anisotropy, which can hold a collinear order against a small gain.", "The Curie–Weiss temperature is much rougher than an ordering temperature, and can have the wrong sign where couplings compete.", "A coupling's neighbours are the number of such pairs that an atom of its first site has, on average.", "With the same couplings, quantum spins S would have mean-field and Curie–Weiss temperatures (S + 1)/S times as large as these classical ones.", "The remaining notes are on the crystal's structure and ground state.", "r²SCAN can choose the wrong magnetic order, or give one to a crystal that really has none."], "caution": "Some of these results are doubtful; see the notes after them.", "structure": {"cell": {"a": 3.649, "b": 6.439, "c": 7.669}, "sites": [["Ag", "2a", 0, 0, 0], ["Al", "2c", 0.5, 0.5, 0], ["F", "2d", 0.5, 0, 0.5], ["F", "4h", 0, 0.279, 0.5], ["F", "4i", 0, 0, 0.2656]], "relaxed_in": "r²SCAN", "starting_structure": "a calculated one from the Alexandria database"}, "values": {"neel_temperature_K": null, "mean_field_temperature_K": null, "curie_weiss_temperature_K": -27, "model_keeps_the_order": false, "magnon_bandwidth_meV": null, "mean_spins_with_what_they_induce_μB": {"Ag": 1.0}, "chief_couplings": [{"pair": "Ag–Ag", "distance_Å": 3.65, "neighbours": 2, "spins": "opposed", "J_meV": -1.83}, {"pair": "Ag–Ag", "distance_Å": 5.33, "neighbours": 8, "spins": "half opposed", "J_meV": -0.38}, {"pair": "Ag–Ag", "distance_Å": 6.44, "neighbours": 2, "spins": "opposed", "J_meV": -0.06}, {"pair": "Ag–Ag", "distance_Å": 7.4, "neighbours": 4, "spins": "parallel", "J_meV": -0.02}, {"pair": "Ag–Ag", "distance_Å": 7.42, "neighbours": 8, "spins": "half opposed", "J_meV": -0.02}]}, "ground_state": {"method": "r²SCAN", "program": "dft", "energy_above_hull_meV_per_atom": 61, "magnetic_order": "antiferromagnetic"}, "notes_on_the_results": {"notes": ["They are fitted to E = −Σ J e·e over pairs of unit vectors, so a positive J favours parallel spins. There are 6 couplings, out to 7.4 Å, which take in those of longer bonds. Of the couplings, 1 is too small to tell from none, and taken as none. The fit misses the energies by 0.02 meV per spin, where those energies span 5.3 meV per spin. Divalent silver is like divalent copper, for which KCuF₃ came out over four times too warm, and it has hardly been tested here.", "All of one atom's couplings add up to: Ag +3.69 meV. In such a sum each counts as positive where it favours this order. In the model, parallel spins lie 5.3 meV per spin above this order, with the structure held.", "Cooled in UppASD, the model ends in a spiral or canted state, 0.08 meV per spin below this order. That gain is 4.2% of the cooled state's energy. In that state the Ag–Ag pairs at 5.33 Å that are parallel in this order have a mean cosine of −0.14, and the Ag–Ag pairs at 5.33 Å that are opposed in this order have a mean cosine of −0.20.", "In a classical Monte Carlo (UppASD) the cooled state orders at 3.5 K, against 15 K in mean field. Since that state isn't the collinear order that was calculated, neither of its temperatures is given as a value.", "The remaining notes are on the crystal's structure and ground state.", "Without a U, the gap in r²SCAN of a compound with moments on an open d shell can be several times too narrow."]}, "run_times": {"this_property": ["r²SCAN single point, 12 runs (spin-polarised): from 7 s (14 atoms, 128 k-points) to 17 s (28 atoms, 60 k-points) on 16 vCPUs, summing to 2.3 min.", "r²SCAN single point, 6 runs (14 atoms, spin-polarised): from 16 s (100 k-points) to 20 s (108 k-points) on 4 vCPUs (AMD EPYC), summing to 1.8 min.", "UppASD, classical Heisenberg Monte Carlo temperature scan with the model's ground state (2 spins and 24 couplings per cell, supercells of some thousands of spins): 37 s on 16 vCPUs (AMD EPYC).", "Together these used 53 vCPU-minutes."]}}